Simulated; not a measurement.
{"formula": "ZrIrPdSn", "space_group": "F-43m", "property": "plasma frequency and Fermi velocity", "method": {"name": "r²SCAN", "program": "The DFT code and BoltzTraP2 26.3.1", "known_error": "In our tests on 28 metals, its plasma frequencies missed the measured ones by 13% in the median and were mostly too high, most of all in the magnets Fe and FeSn, at 1.7 and 2.6 times the measured."}, "notes": ["BoltzTraP2 interpolated the bands from 256 irreducible k-points. The sums over the Fermi surface are at 300 K, without spin–orbit coupling. The plasma frequency is Drude's, unscreened. All electrons are taken to have one mean free path λ, which isn't calculated. Correlations that make electrons heavier are left out."], "structure": {"cell": {"a": 6.56}, "sites": [["Zr", "4a", 0, 0, 0], ["Ir", "4c", 0.25, 0.25, 0.25], ["Pd", "4d", 0.75, 0.75, 0.75], ["Sn", "4b", 0.5, 0.5, 0.5]], "relaxed_in": "r²SCAN", "starting_structure": "a calculated one from the Alexandria database"}, "values": {"plasma_frequency_eV": 4.21, "rms_fermi_velocity_1e5_m_per_s": 4.41, "resistivity_times_mean_free_path_1e-16_ohm_m2": 12.8}, "ground_state": {"method": "r²SCAN", "program": "dft", "energy_above_hull_meV_per_atom": 99, "magnetic_order": "none"}, "notes_on_the_results": {"notes": ["On their own k-mesh, these sums have 0.62 states per eV and atom at the Fermi level."]}, "run_times": {"this_property": ["r²SCAN single point with band energies, 5 runs (4 atoms, 9×9×9 k-mesh): from 10 s (bands at 104 k-points) to 21 s (bands at 320 k-points) on 4 vCPUs (Intel Xeon), summing to 73 s.", "BoltzTraP2, band interpolation and Boltzmann transport, 3 runs (4 atoms, 3 bands): from 5 s (104 irreducible k-points) to 7 s (256 irreducible k-points) on 4 vCPUs (AMD EPYC), summing to 18 s.", "Together these used 6.1 vCPU-minutes."]}}